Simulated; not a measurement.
{"series": "Oxygen vacancies in whole cells of amorphous In–Ga–Zn oxides with In:Ga = 1:2", "what_changes": "Zn's share of the cations, and the rate of cooling where the members' names differ in it", "about": "These values are gathered from the members' own records, and the series may have further members that aren't given here. A pair of members is compared in the methods that have both. The methods disagree on it if two put it in opposite orders, each by more than any stated margin, and it's otherwise too close to tell if one is within that margin. Signs are counted likewise. A percentage is null where the mean size is within the margin. Agreement between methods doesn't show that they're right.", "quantities": [{"quantity": "the mean over cells of the level (+2/0) between a cell's lowest forms, from the conduction edge, in eV", "methods_and_checks": ["Plane-wave PAW DFT, in periodic amorphous cells of about 72 metal atoms that a learned potential quenched and r²SCAN relaxed. r²SCAN found the structures, and the hybrids are single points there. DD-PBE0 has 1/ε∞ of exact exchange, and HISS is a double range-separated hybrid. \"HSE06, relaxed\" is no single point, but has each structure converged again in HSE06. The hybrids ran only at each cell's weightiest sites and saddles, of which there are mostly 10 to 25. The ionised vacancy's lowest site is the lowest of a search with a short anneal, net of any lasting gain that was found in the glass, and without changes that span the cell, which can lie lower. A neutral form counts only if it keeps its electrons, though one that gives them to the conduction band may lie lower. The methods share their cells, so they can agree on a difference that is only the cells' scatter, and the margin is only about one standard error of a difference. A formation energy has the Fermi level at the same method's conduction edge, with the atoms at rest, counts O from ½O₂ and H from ½H₂, and has Kumagai and Oba's correction for a charge's images, as the mean over the cell's converged structures at that charge. The level is the Fermi level at which the lowest forms that were found at the two charges tie, wherever they lie in the cell. It's counted from that edge, so one in the gap is negative. We found no measured thermodynamic level or formation energy of this defect in an amorphous film, so those and their trends with composition are unchecked. In crystalline ZnO, each method makes the vacancy deep, with no stable +1 charge, as is observed. Its filled level's depth there was 32% (1.0 eV) less than its absorption peak's energy in HSE06, which misses our bar of 0.8 eV, and 9 to 11% less in DD-PBE0 and HISS. With no bar set, 53 neutral vacancies' filled levels in amorphous InGaZnO₄ were compared with the mean optical depths of states in two sorts of transistor, which were put down to vacancies only by comparison with DFT. On average HSE06's were 17 and 31% too shallow, DD-PBE0's 36 and 13% too deep, and HISS's within 15%. HSE06's gap of amorphous InGaZnO₄ is 21% under measured ones, and DD-PBE0's and HISS's are 8 to 9% over."], "members": [{"member": "In:Ga:Zn = 1:2:0, cooled at 10 K/ps", "note": "8 cells have it, and the standard error is about 0.04.", "r²SCAN": 0.33, "HSE06": 0.15, "DD-PBE0": -0.27, "HISS": -0.1, "HSE06, relaxed": 0.12}, {"member": "In:Ga:Zn = 1:2:1, cooled at 10 K/ps", "note": "8 cells have it, and the standard error is about 0.07.", "r²SCAN": 0.29, "HSE06": 0.07, "DD-PBE0": -0.36, "HISS": -0.22, "HSE06, relaxed": 0.02}], "agreement": {"margin": 0.09, "all methods": {"on_each_member's_sign": {"agree": 0, "disagree": 2}, "on_each_pair's_order": {"agree": 0, "disagree": 0, "too_close_to_tell": 1}}, "HSE06 against r²SCAN": {"on_each_member's_sign": {"agree": 1, "disagree": 0, "too_close_to_tell": 1}, "on_each_pair's_order": {"agree": 0, "disagree": 0, "too_close_to_tell": 1}, "mean_difference": -0.2, "mean_absolute_difference_as_percent_of_the_mean_size": 64.5, "mean_absolute_difference_in_changes_between_members_as_percent_of_their_mean_size": null}, "DD-PBE0 against r²SCAN": {"on_each_member's_sign": {"agree": 0, "disagree": 2}, "on_each_pair's_order": {"agree": 0, "disagree": 0, "too_close_to_tell": 1}, "mean_difference": -0.625, "mean_absolute_difference_as_percent_of_the_mean_size": 201.6, "mean_absolute_difference_in_changes_between_members_as_percent_of_their_mean_size": null}, "HISS against r²SCAN": {"on_each_member's_sign": {"agree": 0, "disagree": 2}, "on_each_pair's_order": {"agree": 0, "disagree": 0, "too_close_to_tell": 1}, "mean_difference": -0.47, "mean_absolute_difference_as_percent_of_the_mean_size": 151.6, "mean_absolute_difference_in_changes_between_members_as_percent_of_their_mean_size": null}, "HSE06, relaxed against r²SCAN": {"on_each_member's_sign": {"agree": 1, "disagree": 0, "too_close_to_tell": 1}, "on_each_pair's_order": {"agree": 0, "disagree": 0, "too_close_to_tell": 1}, "mean_difference": -0.24, "mean_absolute_difference_as_percent_of_the_mean_size": 77.4, "mean_absolute_difference_in_changes_between_members_as_percent_of_their_mean_size": null}}}, {"quantity": "the mean over cells of a cell's lowest formation energy at charge +2, with the Fermi level at the conduction edge, in eV", "methods_and_checks": ["Plane-wave PAW DFT, in periodic amorphous cells of about 72 metal atoms that a learned potential quenched and r²SCAN relaxed. r²SCAN found the structures, and the hybrids are single points there. DD-PBE0 has 1/ε∞ of exact exchange, and HISS is a double range-separated hybrid. \"HSE06, relaxed\" is no single point, but has each structure converged again in HSE06. The hybrids ran only at each cell's weightiest sites and saddles, of which there are mostly 10 to 25. The ionised vacancy's lowest site is the lowest of a search with a short anneal, net of any lasting gain that was found in the glass, and without changes that span the cell, which can lie lower. A neutral form counts only if it keeps its electrons, though one that gives them to the conduction band may lie lower. The methods share their cells, so they can agree on a difference that is only the cells' scatter, and the margin is only about one standard error of a difference. A formation energy has the Fermi level at the same method's conduction edge, with the atoms at rest, counts O from ½O₂ and H from ½H₂, and has Kumagai and Oba's correction for a charge's images, as the mean over the cell's converged structures at that charge. The level is the Fermi level at which the lowest forms that were found at the two charges tie, wherever they lie in the cell. It's counted from that edge, so one in the gap is negative. We found no measured thermodynamic level or formation energy of this defect in an amorphous film, so those and their trends with composition are unchecked. In crystalline ZnO, each method makes the vacancy deep, with no stable +1 charge, as is observed. Its filled level's depth there was 32% (1.0 eV) less than its absorption peak's energy in HSE06, which misses our bar of 0.8 eV, and 9 to 11% less in DD-PBE0 and HISS. With no bar set, 53 neutral vacancies' filled levels in amorphous InGaZnO₄ were compared with the mean optical depths of states in two sorts of transistor, which were put down to vacancies only by comparison with DFT. On average HSE06's were 17 and 31% too shallow, DD-PBE0's 36 and 13% too deep, and HISS's within 15%. HSE06's gap of amorphous InGaZnO₄ is 21% under measured ones, and DD-PBE0's and HISS's are 8 to 9% over."], "members": [{"member": "In:Ga:Zn = 1:2:0, cooled at 10 K/ps", "note": "8 cells have it, and the standard error is about 0.09.", "r²SCAN": 2.17, "HSE06": 2.29, "DD-PBE0": 3.17, "HISS": 3.1, "HSE06, relaxed": 2.34}, {"member": "In:Ga:Zn = 1:2:1, cooled at 10 K/ps", "note": "8 cells have it, and the standard error is about 0.10.", "r²SCAN": 2.16, "HSE06": 2.38, "DD-PBE0": 3.31, "HISS": 3.3, "HSE06, relaxed": 2.45}], "agreement": {"margin": 0.14, "all methods": {"on_each_member's_sign": {"agree": 2, "disagree": 0}, "on_each_pair's_order": {"agree": 0, "disagree": 0, "too_close_to_tell": 1}}, "HSE06 against r²SCAN": {"on_each_member's_sign": {"agree": 2, "disagree": 0}, "on_each_pair's_order": {"agree": 0, "disagree": 0, "too_close_to_tell": 1}, "mean_difference": 0.17, "mean_absolute_difference_as_percent_of_the_mean_size": 7.9, "mean_absolute_difference_in_changes_between_members_as_percent_of_their_mean_size": null}, "DD-PBE0 against r²SCAN": {"on_each_member's_sign": {"agree": 2, "disagree": 0}, "on_each_pair's_order": {"agree": 0, "disagree": 0, "too_close_to_tell": 1}, "mean_difference": 1.07, "mean_absolute_difference_as_percent_of_the_mean_size": 49.7, "mean_absolute_difference_in_changes_between_members_as_percent_of_their_mean_size": null}, "HISS against r²SCAN": {"on_each_member's_sign": {"agree": 2, "disagree": 0}, "on_each_pair's_order": {"agree": 0, "disagree": 0, "too_close_to_tell": 1}, "mean_difference": 1.03, "mean_absolute_difference_as_percent_of_the_mean_size": 47.8, "mean_absolute_difference_in_changes_between_members_as_percent_of_their_mean_size": null}, "HSE06, relaxed against r²SCAN": {"on_each_member's_sign": {"agree": 2, "disagree": 0}, "on_each_pair's_order": {"agree": 0, "disagree": 0, "too_close_to_tell": 1}, "mean_difference": 0.23, "mean_absolute_difference_as_percent_of_the_mean_size": 10.6, "mean_absolute_difference_in_changes_between_members_as_percent_of_their_mean_size": null}}}, {"quantity": "the mean over cells of a cell's lowest formation energy at charge 0, with the Fermi level at the conduction edge, in eV", "methods_and_checks": ["Plane-wave PAW DFT, in periodic amorphous cells of about 72 metal atoms that a learned potential quenched and r²SCAN relaxed. r²SCAN found the structures, and the hybrids are single points there. DD-PBE0 has 1/ε∞ of exact exchange, and HISS is a double range-separated hybrid. \"HSE06, relaxed\" is no single point, but has each structure converged again in HSE06. The hybrids ran only at each cell's weightiest sites and saddles, of which there are mostly 10 to 25. The ionised vacancy's lowest site is the lowest of a search with a short anneal, net of any lasting gain that was found in the glass, and without changes that span the cell, which can lie lower. A neutral form counts only if it keeps its electrons, though one that gives them to the conduction band may lie lower. The methods share their cells, so they can agree on a difference that is only the cells' scatter, and the margin is only about one standard error of a difference. A formation energy has the Fermi level at the same method's conduction edge, with the atoms at rest, counts O from ½O₂ and H from ½H₂, and has Kumagai and Oba's correction for a charge's images, as the mean over the cell's converged structures at that charge. The level is the Fermi level at which the lowest forms that were found at the two charges tie, wherever they lie in the cell. It's counted from that edge, so one in the gap is negative. We found no measured thermodynamic level or formation energy of this defect in an amorphous film, so those and their trends with composition are unchecked. In crystalline ZnO, each method makes the vacancy deep, with no stable +1 charge, as is observed. Its filled level's depth there was 32% (1.0 eV) less than its absorption peak's energy in HSE06, which misses our bar of 0.8 eV, and 9 to 11% less in DD-PBE0 and HISS. With no bar set, 53 neutral vacancies' filled levels in amorphous InGaZnO₄ were compared with the mean optical depths of states in two sorts of transistor, which were put down to vacancies only by comparison with DFT. On average HSE06's were 17 and 31% too shallow, DD-PBE0's 36 and 13% too deep, and HISS's within 15%. HSE06's gap of amorphous InGaZnO₄ is 21% under measured ones, and DD-PBE0's and HISS's are 8 to 9% over."], "members": [{"member": "In:Ga:Zn = 1:2:0, cooled at 10 K/ps", "note": "8 cells have it, and the standard error is about 0.06.", "r²SCAN": 2.84, "HSE06": 2.58, "DD-PBE0": 2.63, "HISS": 2.9, "HSE06, relaxed": 2.58}, {"member": "In:Ga:Zn = 1:2:1, cooled at 10 K/ps", "note": "8 cells have it, and the standard error is about 0.06.", "r²SCAN": 2.75, "HSE06": 2.53, "DD-PBE0": 2.6, "HISS": 2.86, "HSE06, relaxed": 2.49}], "agreement": {"margin": 0.09, "all methods": {"on_each_member's_sign": {"agree": 2, "disagree": 0}, "on_each_pair's_order": {"agree": 0, "disagree": 0, "too_close_to_tell": 1}}, "HSE06 against r²SCAN": {"on_each_member's_sign": {"agree": 2, "disagree": 0}, "on_each_pair's_order": {"agree": 0, "disagree": 0, "too_close_to_tell": 1}, "mean_difference": -0.24, "mean_absolute_difference_as_percent_of_the_mean_size": 8.6, "mean_absolute_difference_in_changes_between_members_as_percent_of_their_mean_size": null}, "DD-PBE0 against r²SCAN": {"on_each_member's_sign": {"agree": 2, "disagree": 0}, "on_each_pair's_order": {"agree": 0, "disagree": 0, "too_close_to_tell": 1}, "mean_difference": -0.18, "mean_absolute_difference_as_percent_of_the_mean_size": 6.4, "mean_absolute_difference_in_changes_between_members_as_percent_of_their_mean_size": null}, "HISS against r²SCAN": {"on_each_member's_sign": {"agree": 2, "disagree": 0}, "on_each_pair's_order": {"agree": 0, "disagree": 0, "too_close_to_tell": 1}, "mean_difference": 0.085, "mean_absolute_difference_as_percent_of_the_mean_size": 3.0, "mean_absolute_difference_in_changes_between_members_as_percent_of_their_mean_size": null}, "HSE06, relaxed against r²SCAN": {"on_each_member's_sign": {"agree": 2, "disagree": 0}, "on_each_pair's_order": {"agree": 0, "disagree": 0, "too_close_to_tell": 1}, "mean_difference": -0.26, "mean_absolute_difference_as_percent_of_the_mean_size": 9.3, "mean_absolute_difference_in_changes_between_members_as_percent_of_their_mean_size": null}}}, {"quantity": "the mean over cells of the long-range barrier at charge +2, in eV", "methods_and_checks": ["Plane-wave PAW DFT, in periodic amorphous cells of about 72 metal atoms that a learned potential quenched and r²SCAN relaxed. r²SCAN found the structures, and the hybrids are single points there. DD-PBE0 has 1/ε∞ of exact exchange, and HISS is a double range-separated hybrid. \"HSE06, relaxed\" is no single point, but has each structure converged again in HSE06. The hybrids ran only at each cell's weightiest sites and saddles, of which there are mostly 10 to 25. The ionised vacancy's lowest site is the lowest of a search with a short anneal, net of any lasting gain that was found in the glass, and without changes that span the cell, which can lie lower. A neutral form counts only if it keeps its electrons, though one that gives them to the conduction band may lie lower. The methods share their cells, so they can agree on a difference that is only the cells' scatter, and the margin is only about one standard error of a difference. D is the diffusivity of one defect of charge +2 on a cell's network of hops, and the barrier is that of the lowest way across it. D is the vacancy's, as the net flow of O that it carries, and not a tracer's. D at the edge is for the Fermi level at the conduction edge, if the ionised vacancy freely becomes the cell's lowest neutral one, which is assumed not to move. That one's hops would raise it, and a lower neutral form would lower it. It leaves out the charge +1, and the change in vibrations between those two. We found no measured barrier or rate that is known to be this defect's, so these values are unchecked. Models of films' anneals and transistors' drift that were built on like calculations have missed their tests against measurements."], "members": [{"member": "In:Ga:Zn = 1:2:0, cooled at 10 K/ps", "note": "8 cells have it, and the standard error is about 0.12.", "r²SCAN": 1.42, "HSE06": 1.58, "DD-PBE0": 1.64, "HISS": 1.84, "HSE06, relaxed": 1.58}, {"member": "In:Ga:Zn = 1:2:1, cooled at 10 K/ps", "note": "8 cells have it, and the standard error is about 0.08.", "r²SCAN": 1.52, "HSE06": 1.56, "DD-PBE0": 1.57, "HISS": 1.67, "HSE06, relaxed": 1.56}], "agreement": {"margin": 0.17, "all methods": {"on_each_member's_sign": {"agree": 2, "disagree": 0}, "on_each_pair's_order": {"agree": 0, "disagree": 0, "too_close_to_tell": 1}}, "HSE06 against r²SCAN": {"on_each_member's_sign": {"agree": 2, "disagree": 0}, "on_each_pair's_order": {"agree": 0, "disagree": 0, "too_close_to_tell": 1}, "mean_difference": 0.1, "mean_absolute_difference_as_percent_of_the_mean_size": 6.8, "mean_absolute_difference_in_changes_between_members_as_percent_of_their_mean_size": null}, "DD-PBE0 against r²SCAN": {"on_each_member's_sign": {"agree": 2, "disagree": 0}, "on_each_pair's_order": {"agree": 0, "disagree": 0, "too_close_to_tell": 1}, "mean_difference": 0.135, "mean_absolute_difference_as_percent_of_the_mean_size": 9.2, "mean_absolute_difference_in_changes_between_members_as_percent_of_their_mean_size": null}, "HISS against r²SCAN": {"on_each_member's_sign": {"agree": 2, "disagree": 0}, "on_each_pair's_order": {"agree": 0, "disagree": 0, "too_close_to_tell": 1}, "mean_difference": 0.285, "mean_absolute_difference_as_percent_of_the_mean_size": 19.4, "mean_absolute_difference_in_changes_between_members_as_percent_of_their_mean_size": null}, "HSE06, relaxed against r²SCAN": {"on_each_member's_sign": {"agree": 2, "disagree": 0}, "on_each_pair's_order": {"agree": 0, "disagree": 0, "too_close_to_tell": 1}, "mean_difference": 0.1, "mean_absolute_difference_as_percent_of_the_mean_size": 6.8, "mean_absolute_difference_in_changes_between_members_as_percent_of_their_mean_size": null}}}, {"quantity": "the mean over cells of the formation energy at charge +2 at the top of the lowest way of hops across a cell, with the Fermi level at the conduction edge, in eV", "methods_and_checks": ["Plane-wave PAW DFT, in periodic amorphous cells of about 72 metal atoms that a learned potential quenched and r²SCAN relaxed. r²SCAN found the structures, and the hybrids are single points there. DD-PBE0 has 1/ε∞ of exact exchange, and HISS is a double range-separated hybrid. \"HSE06, relaxed\" is no single point, but has each structure converged again in HSE06. The hybrids ran only at each cell's weightiest sites and saddles, of which there are mostly 10 to 25. The ionised vacancy's lowest site is the lowest of a search with a short anneal, net of any lasting gain that was found in the glass, and without changes that span the cell, which can lie lower. A neutral form counts only if it keeps its electrons, though one that gives them to the conduction band may lie lower. The methods share their cells, so they can agree on a difference that is only the cells' scatter, and the margin is only about one standard error of a difference. A formation energy has the Fermi level at the same method's conduction edge, with the atoms at rest, counts O from ½O₂ and H from ½H₂, and has Kumagai and Oba's correction for a charge's images, as the mean over the cell's converged structures at that charge. The level is the Fermi level at which the lowest forms that were found at the two charges tie, wherever they lie in the cell. It's counted from that edge, so one in the gap is negative. We found no measured barrier or rate that is known to be this defect's, so these values are unchecked. Models of films' anneals and transistors' drift that were built on like calculations have missed their tests against measurements."], "members": [{"member": "In:Ga:Zn = 1:2:0, cooled at 10 K/ps", "note": "8 cells have it, and the standard error is about 0.09.", "r²SCAN": 3.59, "HSE06": 3.86, "DD-PBE0": 4.81, "HISS": 4.94, "HSE06, relaxed": 3.92}, {"member": "In:Ga:Zn = 1:2:1, cooled at 10 K/ps", "note": "8 cells have it, and the standard error is about 0.12.", "r²SCAN": 3.68, "HSE06": 3.94, "DD-PBE0": 4.89, "HISS": 4.97, "HSE06, relaxed": 4.0}], "agreement": {"margin": 0.16, "all methods": {"on_each_member's_sign": {"agree": 2, "disagree": 0}, "on_each_pair's_order": {"agree": 0, "disagree": 0, "too_close_to_tell": 1}}, "HSE06 against r²SCAN": {"on_each_member's_sign": {"agree": 2, "disagree": 0}, "on_each_pair's_order": {"agree": 0, "disagree": 0, "too_close_to_tell": 1}, "mean_difference": 0.265, "mean_absolute_difference_as_percent_of_the_mean_size": 7.3, "mean_absolute_difference_in_changes_between_members_as_percent_of_their_mean_size": null}, "DD-PBE0 against r²SCAN": {"on_each_member's_sign": {"agree": 2, "disagree": 0}, "on_each_pair's_order": {"agree": 0, "disagree": 0, "too_close_to_tell": 1}, "mean_difference": 1.21, "mean_absolute_difference_as_percent_of_the_mean_size": 33.4, "mean_absolute_difference_in_changes_between_members_as_percent_of_their_mean_size": null}, "HISS against r²SCAN": {"on_each_member's_sign": {"agree": 2, "disagree": 0}, "on_each_pair's_order": {"agree": 0, "disagree": 0, "too_close_to_tell": 1}, "mean_difference": 1.32, "mean_absolute_difference_as_percent_of_the_mean_size": 36.3, "mean_absolute_difference_in_changes_between_members_as_percent_of_their_mean_size": null}, "HSE06, relaxed against r²SCAN": {"on_each_member's_sign": {"agree": 2, "disagree": 0}, "on_each_pair's_order": {"agree": 0, "disagree": 0, "too_close_to_tell": 1}, "mean_difference": 0.325, "mean_absolute_difference_as_percent_of_the_mean_size": 8.9, "mean_absolute_difference_in_changes_between_members_as_percent_of_their_mean_size": null}}}, {"quantity": "the mean over cells of log10 of D, in cm²/s, at 300 °C", "methods_and_checks": ["Plane-wave PAW DFT, in periodic amorphous cells of about 72 metal atoms that a learned potential quenched and r²SCAN relaxed. r²SCAN found the structures, and the hybrids are single points there. DD-PBE0 has 1/ε∞ of exact exchange, and HISS is a double range-separated hybrid. \"HSE06, relaxed\" is no single point, but has each structure converged again in HSE06. The hybrids ran only at each cell's weightiest sites and saddles, of which there are mostly 10 to 25. The ionised vacancy's lowest site is the lowest of a search with a short anneal, net of any lasting gain that was found in the glass, and without changes that span the cell, which can lie lower. A neutral form counts only if it keeps its electrons, though one that gives them to the conduction band may lie lower. The methods share their cells, so they can agree on a difference that is only the cells' scatter, and the margin is only about one standard error of a difference. D is the diffusivity of one defect of charge +2 on a cell's network of hops, and the barrier is that of the lowest way across it. D is the vacancy's, as the net flow of O that it carries, and not a tracer's. D at the edge is for the Fermi level at the conduction edge, if the ionised vacancy freely becomes the cell's lowest neutral one, which is assumed not to move. That one's hops would raise it, and a lower neutral form would lower it. It leaves out the charge +1, and the change in vibrations between those two. We found no measured barrier or rate that is known to be this defect's, so these values are unchecked. Models of films' anneals and transistors' drift that were built on like calculations have missed their tests against measurements."], "members": [{"member": "In:Ga:Zn = 1:2:0, cooled at 10 K/ps", "note": "8 cells have it, and the standard error is about 1.1.", "r²SCAN": -13.0, "HSE06": -14.1, "DD-PBE0": -14.5, "HISS": -16.6, "HSE06, relaxed": -14.1}, {"member": "In:Ga:Zn = 1:2:1, cooled at 10 K/ps", "note": "8 cells have it, and the standard error is about 0.7.", "r²SCAN": -15.0, "HSE06": -15.0, "DD-PBE0": -15.2, "HISS": -16.0, "HSE06, relaxed": -15.0}], "agreement": {"margin": 1.57, "all methods": {"on_each_member's_sign": {"agree": 2, "disagree": 0}, "on_each_pair's_order": {"agree": 0, "disagree": 0, "too_close_to_tell": 1}}, "HSE06 against r²SCAN": {"on_each_member's_sign": {"agree": 2, "disagree": 0}, "on_each_pair's_order": {"agree": 0, "disagree": 0, "too_close_to_tell": 1}, "mean_difference": -0.55, "mean_absolute_difference_as_percent_of_the_mean_size": 3.9, "mean_absolute_difference_in_changes_between_members_as_percent_of_their_mean_size": 55.0}, "DD-PBE0 against r²SCAN": {"on_each_member's_sign": {"agree": 2, "disagree": 0}, "on_each_pair's_order": {"agree": 0, "disagree": 0, "too_close_to_tell": 1}, "mean_difference": -0.85, "mean_absolute_difference_as_percent_of_the_mean_size": 6.1, "mean_absolute_difference_in_changes_between_members_as_percent_of_their_mean_size": 65.0}, "HISS against r²SCAN": {"on_each_member's_sign": {"agree": 2, "disagree": 0}, "on_each_pair's_order": {"agree": 0, "disagree": 0, "too_close_to_tell": 1}, "mean_difference": -2.3, "mean_absolute_difference_as_percent_of_the_mean_size": 16.4, "mean_absolute_difference_in_changes_between_members_as_percent_of_their_mean_size": 130.0}, "HSE06, relaxed against r²SCAN": {"on_each_member's_sign": {"agree": 2, "disagree": 0}, "on_each_pair's_order": {"agree": 0, "disagree": 0, "too_close_to_tell": 1}, "mean_difference": -0.55, "mean_absolute_difference_as_percent_of_the_mean_size": 3.9, "mean_absolute_difference_in_changes_between_members_as_percent_of_their_mean_size": 55.0}}}, {"quantity": "the mean over cells of log10 of D at the edge, in cm²/s, at 300 °C", "methods_and_checks": ["Plane-wave PAW DFT, in periodic amorphous cells of about 72 metal atoms that a learned potential quenched and r²SCAN relaxed. r²SCAN found the structures, and the hybrids are single points there. DD-PBE0 has 1/ε∞ of exact exchange, and HISS is a double range-separated hybrid. \"HSE06, relaxed\" is no single point, but has each structure converged again in HSE06. The hybrids ran only at each cell's weightiest sites and saddles, of which there are mostly 10 to 25. The ionised vacancy's lowest site is the lowest of a search with a short anneal, net of any lasting gain that was found in the glass, and without changes that span the cell, which can lie lower. A neutral form counts only if it keeps its electrons, though one that gives them to the conduction band may lie lower. The methods share their cells, so they can agree on a difference that is only the cells' scatter, and the margin is only about one standard error of a difference. D is the diffusivity of one defect of charge +2 on a cell's network of hops, and the barrier is that of the lowest way across it. D is the vacancy's, as the net flow of O that it carries, and not a tracer's. D at the edge is for the Fermi level at the conduction edge, if the ionised vacancy freely becomes the cell's lowest neutral one, which is assumed not to move. That one's hops would raise it, and a lower neutral form would lower it. It leaves out the charge +1, and the change in vibrations between those two. We found no measured barrier or rate that is known to be this defect's, so these values are unchecked. Models of films' anneals and transistors' drift that were built on like calculations have missed their tests against measurements."], "members": [{"member": "In:Ga:Zn = 1:2:0, cooled at 10 K/ps", "note": "8 cells have it, and the standard error is about 1.2.", "r²SCAN": -13.0, "HSE06": -14.2, "HSE06, relaxed": -14.2}, {"member": "In:Ga:Zn = 1:2:1, cooled at 10 K/ps", "note": "8 cells have it, and the standard error is about 0.9.", "r²SCAN": -15.0, "HSE06": -15.6}]}]}